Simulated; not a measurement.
{"formula": "Ni3Ge", "space_group": "Pmmn", "property": "plasma frequency and Fermi velocity", "method": {"name": "r²SCAN", "program": "The DFT code and BoltzTraP2 26.3.1", "known_error": "In our tests on 28 metals, its plasma frequencies missed the measured ones by 13% in the median and were mostly too high, most of all in the magnets Fe and FeSn, at 1.7 and 2.6 times the measured."}, "notes": ["BoltzTraP2 interpolated the bands from 378 irreducible k-points. The sums over the Fermi surface are at 300 K, without spin–orbit coupling. The plasma frequency is Drude's, unscreened. All electrons are taken to have one mean free path λ, which isn't calculated. Correlations that make electrons heavier are left out."], "values": {"plasma_frequency_eV": 4.61, "rms_fermi_velocity_1e5_m_per_s": 3.99, "resistivity_times_mean_free_path_1e-16_ohm_m2": 9.52, "lowest_plasma_frequency_eV": 4.09, "highest_plasma_frequency_eV": 5.02, "resistivity_times_mean_free_path_along_best_axis_1e-16_ohm_m2": 7.98, "resistivity_times_mean_free_path_along_worst_axis_1e-16_ohm_m2": 12.8}, "structure": {"origin_choice": 2, "cell": {"a": 4.068, "b": 5.075, "c": 4.272}, "sites": [["Ni", "2a", 0.25, 0.25, 0.1814], ["Ni", "4e", 0.25, 0.5009, 0.6804], ["Ge", "2b", 0.25, 0.75, 0.1857]], "relaxed_in": "r²SCAN", "starting_structure": "a calculated one from the Alexandria database"}, "ground_state": {"method": "r²SCAN", "program": "dft", "energy_above_hull_meV_per_atom": 38, "magnetic_order": "none"}, "notes_on_the_results": {"notes": ["The plasma frequency is 5.02 eV along a, 4.66 along c and 4.09 along b, with a root mean square of 4.61. On their own k-mesh, these sums have 0.56 states per eV and atom at the Fermi level.", "The resistivity times λ is 7.98 × 10⁻¹⁶ Ω m² along a, 8.96 along c and 12.8 along b, with a harmonic mean of 9.52.", "The remaining notes are on the crystal's structure and ground state.", "The crystal lies 38 meV per atom above another structure of this formula, one from the Materials Project in space group Pm-3m."]}, "run_times": {"this_property": ["r²SCAN single point with band energies (8 atoms, 490 k-points, bands at 160 k-points): 23 s on 4 vCPUs (AMD EPYC).", "r²SCAN single point with band energies, 2 runs (8 atoms, 490 k-points): 10 s (bands at 378 k-points) and 15 s (bands at 320 k-points) on 16 vCPUs (AMD EPYC).", "BoltzTraP2, band interpolation and Boltzmann transport, 2 runs (8 atoms, 9 bands): 6 s (160 irreducible k-points) and 6 s (378 irreducible k-points) on 4 vCPUs (Intel Xeon).", "Together these used 9.0 vCPU-minutes."]}}